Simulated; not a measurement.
{"formula": "Sc2IrAl8", "space_group": "P4/mmm", "property": "electric field gradients and quadrupole couplings", "method": {"name": "r²SCAN", "program": "dft", "known_error": "These runs use's own PAW data, which differ from the ground state's."}, "notes": ["The gradients are for atoms at rest. Vzz is the tensor's principal value of largest size. A coupling is the size of eQVzz/h, for the isotope's tabulated quadrupole moment Q (Stone, IAEA, INDC(NDS)-0833, 2021). A site's number counts its element's sites in the structure's order.", "Spin–orbit coupling is left out, which can move the gradients at and beside Ir. In our tests it moved some heavy elements' by next to nothing, and Bi's in Bi₂Se₃ by over half."], "caution": "Some of these results are doubtful; see the notes after them.", "values": {"sites": {"Sc": {"Vzz_1e21_V_per_m2": -0.15, "asymmetry": 0.0, "isotope": "45Sc", "quadrupole_coupling_size_MHz": 0.802, "highest_NQR_line_MHz": 0.172}, "Ir": {"Vzz_1e21_V_per_m2": 6.3, "asymmetry": 0.0, "Vzz_axis": "along c", "isotope": "191Ir", "quadrupole_coupling_size_MHz": 124, "highest_NQR_line_MHz": 62.2}, "Al1": {"Vzz_1e21_V_per_m2": 2.04, "asymmetry": 0.4, "isotope": "27Al", "quadrupole_coupling_size_MHz": 7.24, "highest_NQR_line_MHz": 2.11}, "Al2": {"Vzz_1e21_V_per_m2": 1.28, "asymmetry": 0.0, "isotope": "27Al", "quadrupole_coupling_size_MHz": 4.55, "highest_NQR_line_MHz": 1.37}, "Al3": {"Vzz_1e21_V_per_m2": 4.27, "asymmetry": 0.58, "isotope": "27Al", "quadrupole_coupling_size_MHz": 15.1, "highest_NQR_line_MHz": 4.3}}}, "structure": {"cell": {"a": 4.166, "c": 10.824}, "sites": [["Sc", "2g", 0, 0, 0.3122], ["Ir", "1a", 0, 0, 0], ["Al", "2e", 0, 0.5, 0.5], ["Al", "2h", 0.5, 0.5, 0.31], ["Al", "4i", 0, 0.5, 0.1269]], "relaxed_in": "r²SCAN", "starting_structure": "a calculated one from the Alexandria database"}, "ground_state": {"method": "r²SCAN", "program": "dft", "energy_above_hull_meV_per_atom": 7, "magnetic_order": "none"}, "notes_on_the_results": {"notes": ["At Ir, a coarser mesh of k-points changes the gradient by 14%.", "By Löwdin's projections in the DFT code, Ir's d orbitals hold 8.27 electrons, and dxy + dx²−y² − (dxz + dyz)/2 − dz² is +0.02, with z along the axis of Vzz. These counts move charge from anions to cations, so they compare only between sites with like neighbours, and to about 0.03 electron. A positive imbalance makes Vzz more positive, but uneven p orbitals, which aren't counted, often outweigh it.", "The gradient at Ir is less sure than the known error says.", "At Sc, Al1, Al2 and Al3, a coarser mesh of k-points may change the gradient by up to a quarter, or by 0.04 × 10²¹ V/m² where it is small."]}, "run_times": {"this_property": ["r²SCAN single point with electric field gradients (11 atoms, 968 k-points): 33 s on 4 vCPUs (Intel Xeon).", "r²SCAN single point with electric field gradients on a coarser k-mesh as a check (11 atoms, 486 k-points): 29 s on 4 vCPUs (Intel Xeon).", "r²SCAN single point (11 atoms, 486 k-points): 12 s on 4 vCPUs (AMD EPYC).", "Together these used 4.9 vCPU-minutes."]}}